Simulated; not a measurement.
{"material": "amorphous Si₇₈N₁₆C₆ at 2.216 g/cm³", "family": "covalent amorphous films", "design": {"base": "Si", "second": "C", "second_percent": 6, "third": "N", "third_percent": 16, "fourth": null, "fourth_percent": 0, "packing": 89}, "nominal_atomic_percent": {"C": 6.0, "N": 16.0, "Si": 78.0}, "method": "One cell of this glass, which learned potentials quenched from the melt and DFT then relaxed. One cell's values scatter about the glass's. Springs hindered gas molecules from forming while it was hot, and where there is Si they also hinder any O from bonding to C or H. The density is an input. So fast a quench leaves far more dangling bonds than a real film has, and the composition may really crystallise or unmix. VASP then calculated the cells in r²SCAN+rVV10 at one k-point, without spin. A cell counts as relaxed if no force is over 0.15 eV/Å. A learned potential proposes how the ions follow a strain or a field, and directions in which it slides are pinned. That can leave one cell's modulus a fifth too high. The moduli are Voigt's averages, an upper bound. Neighbours are counted within 0.4 Å of the sum of their covalent radii but not across four-membered rings, and their means are over the atoms other than hydrogen. The mean bond length averages each kind of bond's median, and leaves out bonds to hydrogen. The formation energy is from the elements' crystals and molecules, whose runs had their own cutoff and k-meshes, with no correction. The electrons' responses are plain r²SCAN's. The spectrum is of independent electrons on a finer mesh, with the empty bands raised by HSE06's shift. The index is at 633 nm, from ε∞ in a finite field, with that spectrum's dispersion. A defect's absorption can pull a cell's index below √ε∞.", "check_against_measurements": {"summary": "Against measurements on deposited films, at their measured densities, this method's mean error, and its root-mean-square error in a change, were: Young's modulus 15% high and 31% (9 cases, and 4 with no value); index 31% high and 76% (10 cases, and 7 with no value); dielectric constant κ 4% low and 23% (13 cases, and 1 with no value). Over amorphous materials of all sorts, they were 1% high and 2% for 50 bond lengths, and 1% high and 13% for 53 coordination numbers. The index did no better than predicting no change. No formation energy or thermal conductivity was compared.", "properties": {"Young's modulus": {"bar": "missed, with an error in a change of 31%, against a bar of 22% and 143% for predicting no change", "least_change_taken_as_resolved": "37%"}, "dielectric constant κ": {"bar": "missed, with an error in a change of 23%, against a bar of 15% and 40% for predicting no change", "least_change_taken_as_resolved": "27%"}, "mean bond length": {"bar": "missed, with an error in a change of 2.7% among films, against a bar of 2% and 22% for predicting no change", "least_change_taken_as_resolved": "4%"}, "mean coordination number": {"bar": "missed, with an error in a change of 13% (15% among films), against a bar of 10% and 69% for predicting no change", "least_change_taken_as_resolved": "17%"}}, "failed": {"refractive index": "an error in a change of 76%, against a bar of 3.5% and 18% for predicting no change"}}, "atoms_in_the_cell": {"C": 6, "N": 16, "Si": 78}, "density_g_per_cm3": 2.216, "youngs_modulus_gpa": 110.019, "mean_coordination": 3.74, "mean_bond_length_angstrom": 2.17, "formation_energy_ev_per_atom": 0.02, "pressure_gpa": -3.157, "bulk_modulus_gpa": 67.916, "shear_modulus_gpa": 44.723, "failures": [], "structure_from_the_learned_potential": {"cubic_cell_side_angstrom": 12.306, "positions_angstrom": {"C": [[0.457, 4.438, 1.88], [9.239, 7.281, 0.504], [4.837, 5.018, 10.152], [11.347, 7.25, 6.52], [4.679, 4.17, 9.099], [0.98, 3.919, 10.82]], "N": [[9.781, 7.534, 8.917], [7.278, 5.715, 12.178], [11.33, 2.066, 1.0], [1.843, 2.92, 10.075], [10.112, 4.63, 0.483], [0.596, 6.296, 4.14], [11.916, 5.833, 9.22], [11.771, 3.612, 10.759], [2.131, 6.695, 10.478], [3.042, 5.18, 0.424], [7.139, 7.036, 9.713], [2.031, 4.819, 8.314], [1.831, 2.445, 1.098], [4.867, 7.127, 11.584], [0.294, 8.404, 9.036], [9.351, 5.197, 10.265]], "Si": [[5.0, 8.627, 0.169], [10.763, 7.358, 1.56], [1.686, 8.915, 1.968], [9.054, 5.664, 11.906], [2.042, 11.176, 0.607], [0.071, 8.524, 0.282], [8.592, 6.268, 9.111], [4.699, 4.615, 5.447], [8.044, 4.814, 7.299], [10.058, 11.931, 11.522], [2.539, 3.812, 4.995], [0.081, 11.878, 7.974], [11.12, 10.903, 2.988], [9.532, 4.051, 3.55], [4.659, 10.606, 11.19], [2.364, 12.249, 8.557], [3.943, 6.759, 6.042], [2.933, 3.425, 8.755], [3.626, 5.654, 2.075], [9.747, 7.798, 5.564], [1.201, 11.07, 2.811], [1.574, 5.135, 3.259], [11.011, 3.843, 5.418], [9.979, 9.904, 6.594], [3.922, 8.192, 2.309], [3.171, 10.062, 8.067], [5.654, 1.612, 6.44], [5.693, 10.004, 3.179], [6.929, 9.024, 1.437], [12.281, 5.848, 5.721], [8.534, 10.442, 10.477], [9.631, 1.428, 0.699], [10.998, 5.087, 1.94], [3.534, 10.363, 5.704], [12.064, 1.925, 4.409], [6.193, 1.875, 3.794], [10.474, 1.076, 7.93], [9.171, 12.077, 6.414], [8.646, 1.85, 2.971], [8.874, 9.108, 0.151], [5.865, 10.05, 5.572], [6.779, 11.804, 7.027], [1.951, 1.588, 5.282], [10.735, 8.636, 3.541], [10.832, 4.533, 9.579], [1.273, 8.258, 10.513], [4.93, 12.263, 2.851], [10.066, 3.418, 7.547], [7.767, 6.459, 5.541], [6.818, 8.445, 8.653], [2.039, 5.4, 6.701], [2.899, 12.058, 4.143], [1.643, 4.086, 0.408], [1.515, 1.218, 10.325], [4.276, 12.236, 0.576], [0.756, 8.024, 3.954], [3.044, 8.351, 4.612], [6.038, 7.862, 6.507], [0.305, 2.56, 2.053], [6.361, 10.65, 9.429], [2.321, 1.092, 0.15], [6.182, 6.184, 10.895], [7.603, 5.454, 3.374], [10.851, 10.321, 0.691], [10.72, 3.177, 12.101], [12.124, 8.922, 6.011], [2.399, 10.364, 10.627], [10.136, 0.442, 4.233], [3.576, 6.005, 11.26], [0.895, 9.622, 7.913], [5.545, 4.26, 3.299], [9.101, 9.111, 8.597], [7.59, 6.755, 1.34], [3.313, 1.624, 7.227], [11.532, 0.507, 9.962], [5.839, 3.809, 7.51], [1.211, 5.451, 9.683], [11.41, 7.268, 8.424]]}}, "structure_relaxed_by_dft": {"cubic_cell_side_angstrom": 12.306, "positions_angstrom": {"C": [[0.448, 4.424, 1.905], [9.263, 7.285, 0.487], [4.834, 5.036, 10.133], [11.302, 7.211, 6.497], [4.687, 4.163, 9.089], [0.956, 3.951, 10.846]], "N": [[9.752, 7.526, 8.882], [7.282, 5.737, 12.172], [11.318, 2.086, 1.009], [1.854, 2.939, 10.124], [10.127, 4.638, 0.466], [0.605, 6.267, 4.161], [11.896, 5.836, 9.213], [11.76, 3.629, 10.755], [2.102, 6.741, 10.48], [3.005, 5.205, 0.417], [7.134, 7.059, 9.713], [2.022, 4.815, 8.357], [1.841, 2.465, 1.105], [4.856, 7.156, 11.563], [0.271, 8.409, 9.004], [9.34, 5.201, 10.253]], "Si": [[4.986, 8.649, 0.174], [10.794, 7.349, 1.536], [1.624, 8.9, 1.962], [9.06, 5.671, 11.898], [2.097, 11.203, 0.614], [0.036, 8.591, 0.261], [8.57, 6.265, 9.103], [4.708, 4.613, 5.42], [8.029, 4.807, 7.296], [10.045, 11.953, 11.531], [2.539, 3.812, 5.042], [0.114, 11.85, 7.996], [11.111, 10.917, 2.987], [9.545, 4.059, 3.547], [4.729, 10.628, 11.173], [2.376, 12.22, 8.653], [3.931, 6.735, 6.074], [2.94, 3.422, 8.796], [3.599, 5.696, 2.064], [9.72, 7.78, 5.525], [1.199, 11.062, 2.803], [1.578, 5.104, 3.276], [11.022, 3.839, 5.421], [9.958, 9.882, 6.53], [3.874, 8.248, 2.296], [3.185, 10.014, 8.034], [5.644, 1.591, 6.445], [5.707, 10.013, 3.186], [6.917, 9.005, 1.438], [12.28, 5.817, 5.742], [8.566, 10.433, 10.476], [9.648, 1.436, 0.736], [10.992, 5.077, 1.936], [3.565, 10.352, 5.684], [12.079, 1.911, 4.422], [6.19, 1.876, 3.792], [10.485, 1.083, 7.94], [9.185, 12.064, 6.422], [8.642, 1.86, 3.018], [8.857, 9.112, 0.151], [5.906, 10.035, 5.553], [6.785, 11.78, 7.018], [1.972, 1.558, 5.296], [10.751, 8.622, 3.511], [10.819, 4.523, 9.556], [1.225, 8.287, 10.491], [4.966, 12.255, 2.856], [10.052, 3.424, 7.539], [7.761, 6.439, 5.521], [6.804, 8.454, 8.638], [2.018, 5.398, 6.754], [2.928, 12.044, 4.117], [1.616, 4.111, 0.424], [1.486, 1.249, 10.392], [4.325, 12.234, 0.591], [0.769, 7.992, 3.96], [3.09, 8.325, 4.576], [6.027, 7.848, 6.515], [0.315, 2.546, 2.058], [6.401, 10.662, 9.418], [2.442, 1.158, 0.152], [6.17, 6.204, 10.898], [7.618, 5.451, 3.355], [10.8, 10.35, 0.693], [10.7, 3.171, 12.078], [12.1, 8.873, 5.988], [2.454, 10.38, 10.695], [10.142, 0.445, 4.248], [3.557, 6.032, 11.256], [0.883, 9.603, 7.851], [5.552, 4.266, 3.275], [9.1, 9.118, 8.569], [7.612, 6.761, 1.343], [3.301, 1.584, 7.27], [11.537, 0.463, 9.97], [5.838, 3.792, 7.498], [1.186, 5.473, 9.7], [11.384, 7.262, 8.402]]}}, "run_times": ["melt and quenches on learned NEPs in LAMMPS, and an anneal on PET-MAD-S 1.6, 6 runs (100 atoms): 2,193 to 2,656 s each on 4 vCPUs (Intel Xeon).", "r²SCAN+rVV10 relaxation in VASP, 6 runs (100 atoms): 493 to 890 s each on 16 vCPUs (AMD EPYC, Intel Xeon).", "r²SCAN response to a field in VASP, with no result, 3 runs: 57 to 80 s each on 16 vCPUs (AMD EPYC, Intel Xeon).", "r²SCAN+rVV10 elastic constants in VASP, 6 runs (100 atoms): 1,100 to 1,846 s each on 16 vCPUs (AMD EPYC, Intel Xeon).", "HSE06 levels in VASP, 4 runs (100 atoms): 99 to 1,147 s each on 16 vCPUs (AMD EPYC, Intel Xeon).", "r²SCAN optical spectrum in VASP, 4 runs (100 atoms): 445 to 1,044 s each on 16 vCPUs (AMD EPYC, Intel Xeon).", "r²SCAN response to a field in VASP (100 atoms): 2,138 s on 16 vCPUs (AMD EPYC).", "r²SCAN+rVV10 force constants in VASP (100 atoms): 782 s on 16 vCPUs (AMD EPYC)."]}